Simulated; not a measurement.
{"formula": "TiPd3Al", "space_group": "Cmcm", "property": "plasma frequency and Fermi velocity", "method": {"name": "r²SCAN", "program": "The DFT code and BoltzTraP2 26.3.1", "known_error": "In our tests on 28 metals, its plasma frequencies missed the measured ones by 13% in the median and were mostly too high, most of all in the magnets Fe and FeSn, at 1.7 and 2.6 times the measured."}, "notes": ["BoltzTraP2 interpolated the bands from 1096 irreducible k-points. The sums over the Fermi surface are at 300 K, without spin–orbit coupling. The plasma frequency is Drude's, unscreened. All electrons are taken to have one mean free path λ, which isn't calculated. Correlations that make electrons heavier are left out."], "values": {"plasma_frequency_eV": 4.13, "rms_fermi_velocity_1e5_m_per_s": 4.2, "resistivity_times_mean_free_path_1e-16_ohm_m2": 13.2, "lowest_plasma_frequency_eV": 1.97, "highest_plasma_frequency_eV": 4.94, "resistivity_times_mean_free_path_along_best_axis_1e-16_ohm_m2": 9.44, "resistivity_times_mean_free_path_along_worst_axis_1e-16_ohm_m2": 42.0}, "structure": {"cell": {"a": 4.479, "b": 14.829, "c": 4.47}, "sites": [["Ti", "4c", 0, 0.1447, 0.25], ["Pd", "4c", 0, 0.5588, 0.25], ["Pd", "4c", 0, 0.7497, 0.25], ["Pd", "4c", 0, 0.9424, 0.25], ["Al", "4c", 0, 0.3555, 0.25]], "relaxed_in": "r²SCAN", "starting_structure": "a calculated one from the Alexandria database"}, "ground_state": {"method": "r²SCAN", "program": "dft", "energy_above_hull_meV_per_atom": 0, "magnetic_order": "none"}, "notes_on_the_results": {"notes": ["The plasma frequency is 4.94 eV along c, 4.78 along a and 1.97 along b, with a root mean square of 4.13. On their own k-mesh, these sums have 0.55 states per eV and atom at the Fermi level.", "The resistivity times λ is 9.44 × 10⁻¹⁶ Ω m² along c, 10.2 along a and 42.0 along b, with a harmonic mean of 13.2.", "The remaining notes are on the crystal's structure and ground state.", "The crystal's relaxation began in space group C2/c with 10 atoms in the primitive cell, and ended within 0.03 Å of the higher symmetry of space group Cmcm."]}, "run_times": {"this_property": ["r²SCAN single point with band energies, 5 runs (10 atoms, 336 k-points): from 14 s (bands at 164 k-points) to 37 s (bands at 1,096 k-points) on 16 vCPUs (AMD EPYC), summing to 1.8 min.", "BoltzTraP2, band interpolation and Boltzmann transport, 3 runs (10 atoms, 6 bands): from 3 s (164 irreducible k-points) to 7 s (1,096 irreducible k-points) on 4 vCPUs (AMD EPYC), summing to 14 s.", "Together these used 29 vCPU-minutes."]}}